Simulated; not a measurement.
{"formula": "Zr3CTe", "space_group": "Cmcm", "property": "plasma frequency and Fermi velocity", "method": {"name": "r²SCAN", "program": "The DFT code and BoltzTraP2 26.3.1", "known_error": "In our tests on 28 metals, its plasma frequencies missed the measured ones by 13% in the median and were mostly too high, most of all in the magnets Fe and FeSn, at 1.7 and 2.6 times the measured."}, "notes": ["BoltzTraP2 interpolated the bands from 551 irreducible k-points. The sums over the Fermi surface are at 300 K, without spin–orbit coupling. The plasma frequency is Drude's, unscreened. All electrons are taken to have one mean free path λ, which isn't calculated. Correlations that make electrons heavier are left out."], "values": {"plasma_frequency_eV": 2.56, "rms_fermi_velocity_1e5_m_per_s": 4.13, "resistivity_times_mean_free_path_1e-16_ohm_m2": 32.2, "lowest_plasma_frequency_eV": 1.99, "highest_plasma_frequency_eV": 2.9, "resistivity_times_mean_free_path_along_best_axis_1e-16_ohm_m2": 24.7, "resistivity_times_mean_free_path_along_worst_axis_1e-16_ohm_m2": 52.8}, "structure": {"cell": {"a": 3.551, "b": 11.913, "c": 8.917}, "sites": [["Zr", "4c", 0, 0.0478, 0.25], ["Zr", "8f", 0, 0.377, 0.0503], ["C", "4a", 0, 0, 0], ["Te", "4c", 0, 0.7432, 0.25]], "relaxed_in": "r²SCAN", "starting_structure": "a calculated one from the Alexandria database"}, "ground_state": {"method": "r²SCAN", "program": "dft", "energy_above_hull_meV_per_atom": 0, "magnetic_order": "none"}, "notes_on_the_results": {"notes": ["The plasma frequency is 2.90 eV along c, 2.70 along a and 1.99 along b, with a root mean square of 2.56. On their own k-mesh, these sums have 0.28 states per eV and atom at the Fermi level.", "The resistivity times λ is 24.7 × 10⁻¹⁶ Ω m² along c, 29.7 along a and 52.8 along b, with a harmonic mean of 32.2."]}, "run_times": {"this_property": ["r²SCAN single point with band energies, 5 runs (10 atoms, 288 k-points): from 8 s (bands at 88 k-points) to 14 s (bands at 320 k-points) on 16 vCPUs (AMD EPYC), summing to 59 s.", "BoltzTraP2, band interpolation and Boltzmann transport, 3 runs (10 atoms, 8 bands): from 3 s (88 irreducible k-points) to 5 s (551 irreducible k-points) on 4 vCPUs (AMD EPYC), summing to 11 s.", "Together these used 16 vCPU-minutes."]}}